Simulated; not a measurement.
{"formula": "Cu2As2O7", "space_group": "C2/m", "property": "a calculation that gave no result", "of": {"calculation": "magnetocrystalline anisotropy", "settings": {"functional": "r2SCAN", "self-consistent": false}}, "method": {"name": "magnetocrystalline anisotropy, for the crystal as relaxed in r²SCAN+U (U = 3 eV on Cu)", "program": "dft"}, "notes": ["The remaining notes are on the crystal's structure and ground state.", "A crystal with this formula and space group has been made, but this one began from another, predicted structure, and needn't have the same arrangement of atoms.", "In our tests on ten oxides and oxychlorides of divalent Cu, the gap in r²SCAN with a U missed measured ones by 0.4 eV on average, and was from 1.0 too narrow to 0.4 too wide.", "r²SCAN+U can choose the wrong magnetic order, or give one to a crystal that really has none."], "caution": "The crystal's structure or ground state is in some doubt; see the notes after the results.", "structure": {"cell": {"a": 6.167, "b": 8.682, "c": 4.834, "beta": 96.44}, "sites": [["Cu", "4g", 0, 0.3101, 0], ["As", "4i", 0.2567, 0, 0.3959], ["O", "2c", 0, 0, 0.5], ["O", "4i", 0.4038, 0, 0.7173], ["O", "8j", 0.2496, 0.1675, 0.2138]], "relaxed_in": "r²SCAN+U (U = 3 eV on Cu)", "starting_structure": "a calculated one from the Alexandria database"}, "ground_state": {"method": "r²SCAN+U", "program": "dft", "energy_above_hull_meV_per_atom": 55, "magnetic_order": "antiferromagnetic"}, "notes_on_the_results": {"notes": ["The anisotropy is not settled, since second variation couldn't be solved, and self-consistent runs alone aren't made for an order of so low a symmetry. The finest k-mesh has 126 points, with a smearing of 0.05 eV.", "The remaining notes are on the crystal's structure and ground state.", "Started from a learned potential's guess instead, DFT relaxes the crystal into another form, with space group C2/m and 12.26 Å³ per atom, which is 41 meV per atom lower.", "Another structure of this formula, a measured one (COD 4505377) in space group C2/c, lies 52 meV per atom below the crystal."]}, "run_times": {"this_calculation": ["r²SCAN single point with force-theorem magnetic anisotropy, stopped by an error (11 atoms, 80 k-points, spin-polarised): 24 s on 16 vCPUs (AMD EPYC).", "r²SCAN single point, 2 runs (11 atoms, spin-polarised): 35 s (80 k-points) and 64 s (126 k-points) on 4 vCPUs.", "pymatgen, Ewald sums of magnetic dipoles: 1 s on 4 vCPUs (Intel Xeon).", "Together these used 13 vCPU-minutes."]}}